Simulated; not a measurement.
{"formula": "MgAu5Ga", "space_group": "P4/mmm", "property": "orbital make-up of the electronic states", "method": {"name": "r²SCAN, with Löwdin's projections of the states", "program": "our DFT code", "known_error": "In our tests on 61 crystals, our DFT code and VASP agreed within 0.05 eV on a centre and 1 point on a share nine times in ten, but another choice of orbitals often changes a share by 10 to 60% of itself, and typically moves a centre by 0.1 eV, or by 0.3 for an early metal's d and 0.7 for a metal's p."}, "notes": ["Our DFT code projects the states on free atoms' orbitals, made orthogonal by Löwdin's method, and our own script averages over energy, so counts and shares are approximate.", "A shell's centre is the mean energy of the middle 80% of its filled states, over all its element's atoms, and its marks are the means around their 10% and 90% points. Its count includes its share of the bonds, so a formally empty shell has one too.", "Energies are from the Fermi level, and states are counted down to −12 eV, or −17 for Ga 4s and Ga 4p. A shell may have gaps between its marks, so its centre is a mean and needn't be a level. Weight in a distant band can pull a mark far out, and the centre too.", "Densities of states are of both spins, and are converged to about 5%, except beside narrow peaks and in dips. Those at the Fermi level are averaged over about 0.1 eV, so beside a steep edge they take in its tail.", "These states are calculated without spin–orbit coupling, which would split Au 5d."], "caution": "Some of these results are doubtful; see the notes after them.", "values": {"filled_shells": {"Au 5d": {"electrons_per_atom": 9.7, "centre_eV": -4.71, "lower_mark_eV": -6.3, "upper_mark_eV": -2.9}, "Ga 4s": {"electrons_per_atom": 1.4, "centre_eV": -7.06, "lower_mark_eV": -9.8, "upper_mark_eV": -1.6}, "Ga 4p": {"electrons_per_atom": 2.6, "centre_eV": -4.13, "lower_mark_eV": -7.3, "upper_mark_eV": -0.5}}, "states_at_the_fermi_level_per_eV_per_atom": 0.32, "mean_states_per_eV_per_atom_in_ranges_from_the_fermi_level": {"−1.5 to 0 eV": 0.29, "−0.3 to 0 eV": 0.34, "0 to 0.3 eV": 0.33, "0 to 1.5 eV": 0.29}, "shares_at_the_fermi_level_percent": {"Ga 4p": 24, "Au 5d": 21, "Ga 4s": 4, "the rest": 51}, "states_at_the_fermi_level_per_eV_per_atom_of_its_element": {"Au 5d": 0.096, "Ga 4s": 0.088, "Ga 4p": 0.54}}, "structure": {"cell": {"a": 4.182, "c": 7.216}, "sites": [["Mg", "1a", 0, 0, 0], ["Au", "1c", 0.5, 0.5, 0], ["Au", "4i", 0, 0.5, 0.2806], ["Ga", "1b", 0, 0, 0.5]], "relaxed_in": "r²SCAN", "starting_structure": "a calculated one from the Alexandria database"}, "ground_state": {"method": "r²SCAN", "program": "our DFT code", "energy_above_hull_meV_per_atom": 61, "magnetic_order": "none"}, "notes_on_the_results": {"notes": ["Within 1.5 eV of the Fermi level the density of states, per eV and atom and averaged over about 0.1 eV, is highest (0.35) at −0.15 eV. Within 1.5 eV of the Fermi level it is lowest (0.17) at −1.15 eV.", "The rest of the states lies in shells that aren't named, such as most elements' outer s, or in no orbital, as between the atoms. At the Fermi level it is so large that the named shells are a poor description. Most metals' empty p shells aren't projected on, so their neighbours' counts and shares take in part of that weight.", "The remaining notes are on the crystal's structure and ground state.", "Another structure of this formula, one from Alexandria in space group P4/mmm too but with its atoms arranged differently, lies 39 meV per atom below the crystal."]}, "run_times": {"this_property": ["Our DFT code, r²SCAN single point with density of states (7 atoms, 405 k-points, 2,304-point k-mesh for the density of states): 54 s on 4 vCPUs (Intel Xeon)."]}}